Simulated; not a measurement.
{"formula": "Ca2MnGe2", "space_group": "C2/m", "property": "electric field gradients and quadrupole couplings", "method": {"name": "r²SCAN", "program": "dft", "known_error": "In our tests on 74 crystals, none a known magnet or with a U, 83 quadrupole couplings lay typically 10% from the measured ones, but small ones can be far off, and in four salts with nearly degenerate d orbitals Fe's Mössbauer splittings were mostly 1.6 to 3 times too large."}, "notes": ["The gradients are for atoms at rest. Vzz is the tensor's principal value of largest size. A coupling is the size of eQVzz/h, for the isotope's tabulated quadrupole moment Q (Stone, IAEA, INDC(NDS)-0833, 2021). A site's number counts its element's sites in the structure's order.", "The gradients are those of the magnetic state, whose order, uneven filling of the orbitals or slight distortion can give a site a gradient or an asymmetry that the structure's symmetry forbids. Where it makes a site's atoms differ, the largest is given. An NQR line leaves out the hyperfine field of that order, which would split it.", "The remaining notes are on the crystal's structure and ground state.", "r²SCAN can give a metal moments that are too large, or that the real one lacks, and can choose the wrong order."], "caution": "Some of these results are doubtful; see the notes after them.", "values": {"sites": {"Ca1": {"Vzz_1e21_V_per_m2": 1.87, "asymmetry": 0.03, "isotope": "43Ca", "quadrupole_coupling_size_MHz": 1.84, "highest_NQR_line_MHz": 0.395}, "Ca2": {"Vzz_1e21_V_per_m2": -1.54, "asymmetry": 0.34, "isotope": "43Ca", "quadrupole_coupling_size_MHz": 1.52, "highest_NQR_line_MHz": 0.322}, "Mn": {"Vzz_1e21_V_per_m2": -1.25, "asymmetry": 0.59, "Vzz_axis": "at 35° to its shortest bond (to Ge)", "isotope": "55Mn", "quadrupole_coupling_size_MHz": 9.96, "highest_NQR_line_MHz": 2.82}, "Ge1": {"Vzz_1e21_V_per_m2": 12.5, "asymmetry": 0.01, "isotope": "73Ge", "quadrupole_coupling_size_MHz": 59.2, "highest_NQR_line_MHz": 9.87}, "Ge2": {"Vzz_1e21_V_per_m2": 11.0, "asymmetry": 0.37, "isotope": "73Ge", "quadrupole_coupling_size_MHz": 52.0, "highest_NQR_line_MHz": 8.56}}}, "structure": {"cell": {"a": 11.105, "b": 4.424, "c": 10.515, "beta": 119.56}, "sites": [["Ca", "4i", 0.0073, 0, 0.1784], ["Ca", "4i", 0.1815, 0, 0.6041], ["Mn", "4i", 0.2794, 0, 0.1264], ["Ge", "4i", 0.3628, 0, 0.9364], ["Ge", "4i", 0.4877, 0, 0.6184]], "relaxed_in": "r²SCAN", "starting_structure": "a calculated one from the Alexandria database"}, "ground_state": {"method": "r²SCAN", "program": "dft", "energy_above_hull_meV_per_atom": 50, "magnetic_order": "antiferromagnetic"}, "notes_on_the_results": {"notes": ["By Löwdin's projections, Mn's d orbitals hold 5.50 electrons, and dxy + dx²−y² − (dxz + dyz)/2 − dz² is −0.08, with z along the axis of Vzz. These counts move charge from anions to cations, so they compare only between sites with like neighbours, and to about 0.03 electron. A positive imbalance makes Vzz more positive, but uneven p orbitals, which aren't counted, often outweigh it.", "At Ca1, Ca2, Ge1 and Ge2, a coarser mesh of k-points may change the gradient by up to a quarter, or by 0.04 × 10²¹ V/m² where it is small.", "The remaining notes are on the crystal's structure and ground state.", "Against the structure on which the magnetic orders were first compared, the lowest one's relaxation strains the crystal by up to 1.3% and shifts atoms by up to 0.09 Å."]}, "run_times": {"this_property": ["r²SCAN single point with electric field gradients, 2 runs (20 atoms, spin-polarised): 98 s (216 k-points) and 3.1 min (432 k-points) on 16 vCPUs (AMD EPYC).", "r²SCAN single point (20 atoms, 216 k-points, spin-polarised): 1.9 min on 16 vCPUs (AMD EPYC).", "Together these used 1.8 vCPU-hours."]}}